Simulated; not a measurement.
{"formula": "AgSnSbS4", "space_group": "Imma", "property": "Mössbauer parameters", "of": {"nucleus": "119Sn"}, "method": {"name": "r²SCAN", "program": "dft", "known_error": "In our tests its isomer shifts missed 27 measured ones by 0.12 mm/s on average, and its splittings were typically a quarter off, and too large for tin(II)."}, "notes": ["The parameters are for atoms at rest. Velocities are for the γ ray of 23.87 keV. The splitting has the sign of eQVzz, for the excited level's tabulated quadrupole moment Q of −132 mb (Stone, IAEA, INDC(NDS)-0833, 2021).", "The isomer shift is against CaSnO₃ or SnO₂, from the density at the nucleus by a straight line that is fitted to the measured shifts of 27 sites. How well it ranks similar crystals hasn't been tested.", "Spin–orbit coupling is left out, which can move the gradients at and beside Sn and Sb. In our tests it moved some heavy elements' by next to nothing, and Bi's in Bi₂Se₃ by over half.", "The remaining notes are on the crystal's structure and ground state.", "r²SCAN puts Cu's and Ag's filled d levels too high, so such a compound's gap is typically 0.6 to 1.1 eV too narrow, and can close."], "structure": {"cell": {"a": 7.741, "b": 7.839, "c": 11.047}, "sites": [["Ag", "4e", 0, 0.25, 0.6237], ["Sn", "4c", 0.25, 0.25, 0.25], ["Sb", "4a", 0, 0, 0], ["S", "8h", 0, 0.0237, 0.2504], ["S", "8i", 0.2458, 0.25, 0.0198]], "relaxed_in": "r²SCAN", "starting_structure": "a calculated one from the Alexandria database"}, "values": {"sites": {"Sn": {"isomer_shift_mm_per_s": 1.2, "quadrupole_splitting_mm_per_s": 0.48, "Vzz_1e21_V_per_m2": -5.66, "asymmetry": 0.36, "Vzz_axis": "towards a neighbouring S"}}}, "ground_state": {"method": "r²SCAN", "program": "dft", "energy_above_hull_meV_per_atom": 45, "magnetic_order": "none"}, "notes_on_the_results": {"notes": ["By Löwdin's projections, Sn's valence shell holds 1.20 s and 1.94 p electrons, of which the p orbital along the axis of Vzz holds 0.66 electrons, and the two across it 0.64 each on average. These counts move charge from anions to cations, so they compare only between sites with like neighbours, and to about 0.03 electron. In our tests an imbalance of under 0.2 electron followed the gradient poorly. In a few test crystals an s electron was worth about +3.6 mm/s of shift, and a p electron −0.4."]}, "run_times": {"this_property": ["r²SCAN single point with electric field gradients, 2 runs (14 atoms): 10 s (300 k-points) and 19 s (576 k-points) on 16 vCPUs (AMD EPYC).", "r²SCAN single point (14 atoms, 300 k-points): 15 s on 16 vCPUs (AMD EPYC).", "Together these used 12 vCPU-minutes."]}}